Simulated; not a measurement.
{"series": "Ions by the loss of Br from RhClₙBr, in the gas", "what_changes": "the number of Cl ligands, n", "about": "These values are gathered from the members' own records, and the series may have further members that aren't given here. A pair of members is compared in the methods that have both. The methods disagree on it if two put it in opposite orders, each by more than any stated margin, and it's otherwise too close to tell if one is within that margin. Signs are counted likewise. A percentage is null where the mean size is within the margin. Agreement between methods doesn't show that they're right.", "quantities": [{"quantity": "the threshold at 0 K of dissociative attachment, with the electron on what is lost, in eV", "methods_and_checks": ["A threshold is the least energy that an electron has to bring for the parts at rest, with no barrier or resonance calculated, and a negative one means that the step gives out energy. Single points in PySCF, in a triple-zeta basis with diffuse functions (quadruple zeta for CCSD(T)), on ωB97X-D3(BJ) structures, with a shared spin–orbit shift and, unless the value is vertical, zero-point energy. A member may never have been made. Each ion has the lowest form that any start reached. Other isomers weren't searched for, and may lie lower. Thresholds of attachment aren't checked against measurements."], "members": [{"member": "e⁻ + RhBr → Rh + Br⁻", "note": "The doublet of Rh lies too close to its quartet to be sure of its spin. One determinant may give only part of the spin–orbit lowering of the free Rh, so thresholds that produce it may be too high.", "ωB97M-V": -0.03, "PBE0-D3(BJ)": -0.17, "r²SCAN-D4": -0.18, "B2GP-PLYP-D3(BJ)": -0.17, "CCSD(T)": -0.23}, {"member": "e⁻ + RhClBr → RhCl + Br⁻", "ωB97M-V": -0.78, "PBE0-D3(BJ)": -0.54, "r²SCAN-D4": -0.34, "B2GP-PLYP-D3(BJ)": -0.74, "CCSD(T)": -0.62}, {"member": "e⁻ + RhCl2Br → RhCl2 + Br⁻", "note": "The methods disagree on the spin of RhCl2Br: the triplet is lower in PBE0-D3(BJ) and r²SCAN-D4, by up to 0.27 eV. The relaxed RhCl2Br is taken as the singlet in every method. The methods disagree on the spin of RhCl2Br: the quintet is lower in r²SCAN-D4, by up to 0.03 eV. The relaxed RhCl2Br is taken as the singlet in every method.", "ωB97M-V": -1.81, "PBE0-D3(BJ)": -1.68, "r²SCAN-D4": -1.43, "B2GP-PLYP-D3(BJ)": -1.35, "CCSD(T)": -1.61}], "agreement": {"margin": 0.05, "all methods": {"on_each_member's_sign": {"agree": 2, "disagree": 0, "too_close_to_tell": 1}, "on_each_pair's_order": {"agree": 3, "disagree": 0}}, "PBE0-D3(BJ) against ωB97M-V": {"on_each_member's_sign": {"agree": 2, "disagree": 0, "too_close_to_tell": 1}, "on_each_pair's_order": {"agree": 3, "disagree": 0}, "mean_difference": 0.0767, "mean_absolute_difference_as_percent_of_the_mean_size": 19.5, "mean_absolute_difference_in_changes_between_members_as_percent_of_their_mean_size": 21.3}, "r²SCAN-D4 against ωB97M-V": {"on_each_member's_sign": {"agree": 2, "disagree": 0, "too_close_to_tell": 1}, "on_each_pair's_order": {"agree": 3, "disagree": 0}, "mean_difference": 0.223, "mean_absolute_difference_as_percent_of_the_mean_size": 37.0, "mean_absolute_difference_in_changes_between_members_as_percent_of_their_mean_size": 33.1}, "B2GP-PLYP-D3(BJ) against ωB97M-V": {"on_each_member's_sign": {"agree": 2, "disagree": 0, "too_close_to_tell": 1}, "on_each_pair's_order": {"agree": 3, "disagree": 0}, "mean_difference": 0.12, "mean_absolute_difference_as_percent_of_the_mean_size": 24.4, "mean_absolute_difference_in_changes_between_members_as_percent_of_their_mean_size": 33.7}, "CCSD(T) against ωB97M-V": {"on_each_member's_sign": {"agree": 2, "disagree": 0, "too_close_to_tell": 1}, "on_each_pair's_order": {"agree": 3, "disagree": 0}, "mean_difference": 0.0533, "mean_absolute_difference_as_percent_of_the_mean_size": 21.4, "mean_absolute_difference_in_changes_between_members_as_percent_of_their_mean_size": 22.5}}}, {"quantity": "the threshold at 0 K of dissociative ionisation, in eV", "methods_and_checks": ["A threshold is the least energy that an electron has to bring for the parts at rest, with no barrier or resonance calculated, and a negative one means that the step gives out energy. Single points in PySCF, in a triple-zeta basis with diffuse functions (quadruple zeta for CCSD(T)), on ωB97X-D3(BJ) structures, with a shared spin–orbit shift and, unless the value is vertical, zero-point energy. A member may never have been made. Each ion has the lowest form that any start reached. Other isomers weren't searched for, and may lie lower. The check that follows covers only the members that are marked as within it. On 16 measured thresholds of dissociative ionisation (of halomethanes, three hydrides and three carbonyls), ωB97M-V is off by a mean of 0.25 eV (2.1%), which passes the limit of 3% that was set beforehand, as do its trends."], "members": [{"member": "e⁻ + RhBr → Rh⁺ + Br + 2 e⁻", "note": "The spin–orbit shift, which is only rough for a transition metal's ions, is 0.15 eV for this value. One determinant may give only part of the spin–orbit lowering of the free Rh⁺, so thresholds that produce it may be too high.", "ωB97M-V": 10.31, "PBE0-D3(BJ)": 10.62, "r²SCAN-D4": 10.86, "B2GP-PLYP-D3(BJ)": 10.46, "CCSD(T)": 10.46}, {"member": "e⁻ + RhClBr → RhCl⁺ + Br + 2 e⁻", "ωB97M-V": 11.47, "PBE0-D3(BJ)": 11.64, "r²SCAN-D4": 11.77, "B2GP-PLYP-D3(BJ)": 11.54, "CCSD(T)": 11.59}, {"member": "e⁻ + RhCl2Br → RhCl2⁺ + Br + 2 e⁻", "note": "The methods disagree on the spin of RhCl2Br: the triplet is lower in PBE0-D3(BJ) and r²SCAN-D4, by up to 0.27 eV. The relaxed RhCl2Br is taken as the singlet in every method. The methods disagree on the spin of RhCl2Br: the quintet is lower in r²SCAN-D4, by up to 0.03 eV. The relaxed RhCl2Br is taken as the singlet in every method. Its own record has more doubts.", "ωB97M-V": 11.76, "PBE0-D3(BJ)": 11.58, "r²SCAN-D4": 11.57, "B2GP-PLYP-D3(BJ)": 11.79, "CCSD(T)": 11.77}], "agreement": {"margin": 0.05, "all methods": {"on_each_member's_sign": {"agree": 3, "disagree": 0}, "on_each_pair's_order": {"agree": 2, "disagree": 1}}, "PBE0-D3(BJ) against ωB97M-V": {"on_each_member's_sign": {"agree": 3, "disagree": 0}, "on_each_pair's_order": {"agree": 2, "disagree": 1}, "mean_difference": 0.1, "mean_absolute_difference_as_percent_of_the_mean_size": 2.0, "mean_absolute_difference_in_changes_between_members_as_percent_of_their_mean_size": 33.8}, "r²SCAN-D4 against ωB97M-V": {"on_each_member's_sign": {"agree": 3, "disagree": 0}, "on_each_pair's_order": {"agree": 2, "disagree": 1}, "mean_difference": 0.22, "mean_absolute_difference_as_percent_of_the_mean_size": 3.1, "mean_absolute_difference_in_changes_between_members_as_percent_of_their_mean_size": 51.0}, "B2GP-PLYP-D3(BJ) against ωB97M-V": {"on_each_member's_sign": {"agree": 3, "disagree": 0}, "on_each_pair's_order": {"agree": 3, "disagree": 0}, "mean_difference": 0.0833, "mean_absolute_difference_as_percent_of_the_mean_size": 0.7, "mean_absolute_difference_in_changes_between_members_as_percent_of_their_mean_size": 8.3}, "CCSD(T) against ωB97M-V": {"on_each_member's_sign": {"agree": 3, "disagree": 0}, "on_each_pair's_order": {"agree": 3, "disagree": 0}, "mean_difference": 0.0933, "mean_absolute_difference_as_percent_of_the_mean_size": 0.8, "mean_absolute_difference_in_changes_between_members_as_percent_of_their_mean_size": 9.7}}}, {"quantity": "the threshold at 0 K of dissociative attachment, with the electron on what remains, in eV", "methods_and_checks": ["A threshold is the least energy that an electron has to bring for the parts at rest, with no barrier or resonance calculated, and a negative one means that the step gives out energy. Single points in PySCF, in a triple-zeta basis with diffuse functions (quadruple zeta for CCSD(T)), on ωB97X-D3(BJ) structures, with a shared spin–orbit shift and, unless the value is vertical, zero-point energy. A member may never have been made. Each ion has the lowest form that any start reached. Other isomers weren't searched for, and may lie lower. Thresholds of attachment aren't checked against measurements."], "members": [{"member": "e⁻ + RhBr → Rh⁻ + Br", "note": "The spin–orbit shift, which is only rough for a transition metal's ions, is 0.16 eV for this value. One determinant may give only part of the spin–orbit lowering of the free Rh⁻, so thresholds that produce it may be too high.", "ωB97M-V": 2.2, "PBE0-D3(BJ)": 2.18, "r²SCAN-D4": 2.14, "B2GP-PLYP-D3(BJ)": 2.09, "CCSD(T)": 1.89}, {"member": "e⁻ + RhClBr → RhCl⁻ + Br", "note": "In ωB97M-V, RhCl⁻ is a mixture of spins (⟨S²⟩ is 1.00, against 0.75 for a pure doublet), and no energy is corrected for that.", "ωB97M-V": 0.94, "PBE0-D3(BJ)": 1.23, "r²SCAN-D4": 1.35, "B2GP-PLYP-D3(BJ)": 1.08, "CCSD(T)": 1.06}, {"member": "e⁻ + RhCl2Br → RhCl2⁻ + Br", "note": "The methods disagree on the spin of RhCl2Br: the triplet is lower in PBE0-D3(BJ) and r²SCAN-D4, by up to 0.27 eV. The relaxed RhCl2Br is taken as the singlet in every method. The methods disagree on the spin of RhCl2Br: the quintet is lower in r²SCAN-D4, by up to 0.03 eV. The relaxed RhCl2Br is taken as the singlet in every method.", "ωB97M-V": -1.96, "PBE0-D3(BJ)": -1.59, "r²SCAN-D4": -1.29, "B2GP-PLYP-D3(BJ)": -1.58, "CCSD(T)": -1.74}], "agreement": {"margin": 0.05, "all methods": {"on_each_member's_sign": {"agree": 3, "disagree": 0}, "on_each_pair's_order": {"agree": 3, "disagree": 0}}, "PBE0-D3(BJ) against ωB97M-V": {"on_each_member's_sign": {"agree": 3, "disagree": 0}, "on_each_pair's_order": {"agree": 3, "disagree": 0}, "mean_difference": 0.213, "mean_absolute_difference_as_percent_of_the_mean_size": 13.3, "mean_absolute_difference_in_changes_between_members_as_percent_of_their_mean_size": 9.4}, "r²SCAN-D4 against ωB97M-V": {"on_each_member's_sign": {"agree": 3, "disagree": 0}, "on_each_pair's_order": {"agree": 3, "disagree": 0}, "mean_difference": 0.34, "mean_absolute_difference_as_percent_of_the_mean_size": 22.4, "mean_absolute_difference_in_changes_between_members_as_percent_of_their_mean_size": 17.5}, "B2GP-PLYP-D3(BJ) against ωB97M-V": {"on_each_member's_sign": {"agree": 3, "disagree": 0}, "on_each_pair's_order": {"agree": 3, "disagree": 0}, "mean_difference": 0.137, "mean_absolute_difference_as_percent_of_the_mean_size": 12.4, "mean_absolute_difference_in_changes_between_members_as_percent_of_their_mean_size": 11.8}, "CCSD(T) against ωB97M-V": {"on_each_member's_sign": {"agree": 3, "disagree": 0}, "on_each_pair's_order": {"agree": 3, "disagree": 0}, "mean_difference": 0.01, "mean_absolute_difference_as_percent_of_the_mean_size": 12.7, "mean_absolute_difference_in_changes_between_members_as_percent_of_their_mean_size": 12.7}}}]}